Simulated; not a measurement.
{"formula": "SrTeSe2", "space_group": "P1", "property": "orbital make-up of the electronic states", "method": {"name": "r²SCAN+rVV10, with Löwdin's projections of the states", "program": "our DFT code", "known_error": "In our tests on 61 crystals, our DFT code and VASP agreed within 0.05 eV on a centre and 1 point on a share nine times in ten, but another choice of orbitals often changes a share by 10 to 60% of itself, and typically moves a centre by 0.1 eV, or by 0.3 for an early metal's d and 0.7 for a metal's p."}, "notes": ["Our DFT code projects the states on free atoms' orbitals, made orthogonal by Löwdin's method, and our own script averages over energy, so counts and shares are approximate.", "A shell's centre is the mean energy of the middle 80% of its filled states, over all its element's atoms, and its marks are the means around their 10% and 90% points. Its count includes its share of the bonds, so a formally empty shell has one too.", "Energies are from the valence-band top, and states are counted down to −17 eV. A shell may have gaps between its marks, so its centre is a mean and needn't be a level. Weight in a distant band can pull a mark far out, and the centre too.", "The shares of the highest filled and the lowest empty state are means over any states that are degenerate with them. Those within 0.3 eV can differ, since a flatter band nearby can outweigh that state.", "The rest of the states lies in shells that aren't named, such as most elements' outer s, or in no orbital, as between the atoms. Most metals' empty p shells aren't projected on, so their neighbours' counts and shares take in part of that weight.", "The empty d shell of Sr is projected on for the shares, and not for the counts.", "The d shell of Sr is wide enough to take in part of the neighbours' states, so its weight in the filled states can be too high.", "These states are calculated without spin–orbit coupling, which would split Se 4p and Te 5p.", "The remaining notes are on the crystal's structure and ground state.", "Without spin–orbit coupling, a narrow gap in r²SCAN+rVV10 of a compound of Sb, Te, Hg or Tl can be too wide as well as too narrow."], "structure": {"cell": {"a": 4.307, "b": 7.405, "c": 7.822, "alpha": 89.13, "beta": 72.47, "gamma": 85.74}, "sites": [["Sr", "1a", 0, 0, 0], ["Sr", "1a", 0.1946, 0.4935, 0.5734], ["Te", "1a", 0.5995, 0.043, 0.5401], ["Te", "1a", 0.7238, 0.5649, 0.0731], ["Se", "1a", 0.3673, 0.8219, 0.2735], ["Se", "1a", 0.5665, 0.7564, 0.7433], ["Se", "1a", 0.5929, 0.2614, 0.8081], ["Se", "1a", 0.8794, 0.3356, 0.2922]], "relaxed_in": "r²SCAN+rVV10", "starting_structure": "a calculated one from the Alexandria database"}, "values": {"filled_shells": {"Te 5s": {"electrons_per_atom": 1.9, "centre_eV": -11.29, "lower_mark_eV": -14.1, "upper_mark_eV": -6.1}, "Te 5p": {"electrons_per_atom": 3.9, "centre_eV": -3.19, "lower_mark_eV": null, "upper_mark_eV": -0.5}, "Se 4p": {"electrons_per_atom": 4.8, "centre_eV": -2.73, "lower_mark_eV": -5.1, "upper_mark_eV": -1.2}}, "shares_within_0.3_eV_of_the_valence_band_top_percent": {"Te 5p": 51, "Se 4p": 38, "Sr 4d": 5, "Te 5s": 2, "the rest": 3}, "shares_within_0.3_eV_of_the_conduction_band_bottom_percent": {"Te 5p": 45, "Se 4p": 34, "Sr 4d": 7, "Te 5s": 4, "the rest": 9}, "shares_of_the_highest_filled_state_percent": {"Te 5p": 52, "Se 4p": 39, "Sr 4d": 3, "Te 5s": 2, "the rest": 3}, "shares_of_the_lowest_empty_state_percent": {"Te 5p": 45, "Se 4p": 36, "Sr 4d": 6, "Te 5s": 5, "the rest": 8}}, "ground_state": {"method": "r²SCAN+rVV10", "program": "our DFT code", "energy_above_hull_meV_per_atom": 68, "magnetic_order": "none"}, "notes_on_the_results": {"notes": ["Part of Te 5p lies far down, among the s bands, which pull its lower mark down to −7.4 eV, so that isn't given as a value."]}, "run_times": {"this_property": ["Our DFT code, r²SCAN+rVV10 single point with density of states, 2 runs (8 atoms, 112 k-points, 832-point k-mesh for the density of states): 56 to 57 s each on 16 vCPUs (AMD EPYC).", "Of these, the runs added for the analysis of the shells (methods run: r²SCAN+rVV10) used 15 vCPU-minutes.", "Of these, the runs added for the analysis of the band edges (methods run: r²SCAN+rVV10) used 15 vCPU-minutes.", "A calculation may also rest on runs that weren't added for it."]}}